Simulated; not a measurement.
{"formula": "MgSO4", "space_group": "Pnma", "property": "point defect", "of": {"defect": "interstitial Mg"}, "method": {"name": "r²SCAN supercell at one k-point, searched from several starting structures in PBEsol, corrected for its size, and set against HSE06's band edges", "program": "VASP 6.6.1, with our DFT code for the band edges and the permittivity, and pydefect 0.10.1 for the correction"}, "notes": ["Charges from +2 to 0 were calculated, in a supercell of 96 atoms whose images lie 10.9 Å apart. There, at one mean-value k-point, away from Γ, VASP relaxed eight defect structures with PBEsol, and then, with r²SCAN, the best at each charge that the defect held. A relaxation stops, often at its first step in the second functional, once it is predicted to gain under 4 meV more in the first or 8 meV in the second, and that gain is counted. One that runs out of steps may have up to 50 meV left. The size correction (after Kumagai and Oba) uses a static permittivity of 6.6 to 9.5 by axis.", "Only its likeliest places were calculated, so a lower one may have been missed. Only the nearest neighbours are listed, so longer bonds may be left out. HSE06 often makes so wide a gap too narrow, by a few tenths of an eV or, in the widest, by over 2 eV, so levels may lie further from one edge or both than is given, and one just inside the true gap may be missed. The edges' error also passes into the formation energies of charged states, and of those with a shallow or localised carrier.", "The remaining notes are on the crystal's structure and ground state.", "The gap in r²SCAN is typically 20 to 30% too narrow, by our tests."], "caution": "Some of these results are doubtful; see the notes after them.", "structure": {"cell": {"a": 8.611, "b": 6.66, "c": 4.756}, "sites": [["Mg", "4a", 0, 0, 0], ["S", "4c", 0.1788, 0.25, 0.476], ["O", "4c", 0.1244, 0.25, 0.7728], ["O", "4c", 0.3529, 0.25, 0.4613], ["O", "8d", 0.1249, 0.0674, 0.3367]], "relaxed_in": "r²SCAN", "starting_structure": "a measured one from the Crystallography Open Database"}, "values": {"host_band_gap_eV": 7.84, "stable_charges": [2, 0], "further_charges_may_be_stable": true, "transition_levels": [{"charges": "+2/0", "above_valence_band_eV": 4.45, "below_conduction_band_eV": 3.39}], "formation_energy_with_fermi_level_at_valence_band_top_eV": {"+2": -5.18, "+1": -0.33, "0": 3.73}, "formation_energy_with_fermi_level_in_mid_gap_eV": 2.66, "growth_for_these_energies": {"favours_the_defect": "most", "chemical_potentials_from_elements_at_0_K_eV": {"Mg": -3.69}, "in_equilibrium_with": ["elemental S", "solid MgO from the Materials Project"]}, "opposite_growth": {"chemical_potentials_from_elements_at_0_K_eV": {"Mg": -6.38}, "in_equilibrium_with": ["O₂ gas at 1000 K and 1 bar", "solid MgS₂O₇ from the Materials Project"], "adds_to_formation_energy_eV": 2.69}, "capture_of_a_carrier": {"charge_before": 0, "captures": "hole", "zero_phonon_line_eV": 4.06, "relaxation_energy_eV": 1.81, "mean_phonon_energy_meV": 68, "huang_rhys_factor": 26.7, "classical_barrier_to_nonradiative_capture_eV": 0.7, "emission_peak_if_radiative_eV": 2.25, "emission_width_at_300_K_eV": 0.89}}, "ground_state": {"method": "r²SCAN", "program": "our DFT code", "energy_above_hull_meV_per_atom": 5, "magnetic_order": "none"}, "notes_on_the_results": {"notes": ["Aligned by the mean electrostatic potential, HSE06's valence-band top lies 0.87 eV below r²SCAN's, and its conduction-band bottom 0.37 eV above r²SCAN's, whose gap is 6.59 eV with the supercell's settings. Unless it is said below, a deep level stays put while those edges move, so its depth changes by that edge's shift.", "The level (+2/0) takes more than one electron at once (negative U), and there the charge +1 lies 0.40 eV higher.", "At a charge of +2, it has 6 O at 2.05 to 2.30 Å. At a charge of 0, it has 4 O at 1.81 to 2.13 Å, and one O atom has moved 0.9 Å towards it.", "From its element at 0 K, whatever else that would form, it costs 3.69 eV less.", "At a charge of 0 the defect can capture a hole from the valence-band top, which frees 4.06 eV. The atoms then move, by 3.0 amu^½ Å in mass-weighted distance, and give 1.81 eV to phonons, so the emission peaks at 2.25 eV. Of that relaxation, 0.47 eV is the correction for the cell's size, mostly for the ions' polarisation beyond it. The motion and its forces are only those within the cell. By the forces that set off that motion, the phonons' mean energy is 68 meV, and so the Huang–Rhys factor is 27. That makes the band 0.83 eV wide at half its height in the cold, and 0.89 eV at 300 K. The two states' parabolas cross 0.70 eV up, which is the classical barrier to capture without light. Any error in HSE06's gap passes into these energies. This capture is at the level (+1/0), 4.06 eV above the valence-band top and 3.79 eV below the conduction-band bottom. That isn't among the levels above, since the state at a charge of +1 misses being stable by 0.40 eV where it comes nearest. In that state, with one unpaired electron and 88% of the atoms' spin on two O and one S, it has 6 O at 1.92 to 2.33 Å. Stiff modes rule the phonons' mean energy, so the Huang–Rhys factor is a lower bound. The hole is taken from its band's edge, though by this method it first traps itself in this crystal, by 1.04 eV, which would lower the zero-phonon line by as much. In our tests in GaN, this method's emission peaks were 0.15 to 0.9 eV too low.", "No run was made at a negative charge, since the search stops where PBEsol shows no level of the defect's own for more electrons, so such a state isn't ruled out.", "O₂ is taken as no richer than at 1000 K and 1 bar, and all else is at 0 K. With the Fermi level less than 2.59 eV above the valence-band top its energy is below zero, so it would form until it had pushed the Fermi level back.", "The remaining notes are on the crystal's structure and ground state.", "The crystal lies 5 meV per atom above another structure of this formula, a measured one (COD 2300128) in space group Cmcm."], "on_the_method": {"known_error": "This sort of defect wasn't checked systematically, but donors' levels deeper than 0.1 eV were 0.4 eV from measured ones on average, and anion vacancies' 0.6 eV; formation energies were 0.5 eV off for Schottky and Frenkel pairs, nearly all in halides, and a like calculation of neutral oxygen vacancies was 0.8 eV off."}}, "run_times": {"this_property": ["Our DFT code, r²SCAN single point (24 atoms, 36 k-points): 7 s on 4 vCPUs (Intel Xeon).", "Our DFT code, HSE06 single point with band energies (24 atoms, 24 k-points, bands at 2 k-points): 49 s on 16 vCPUs (Intel Xeon).", "Our DFT code, r²SCAN single point with band energies (24 atoms, 90 k-points, bands at 4 k-points): 18 s on 4 vCPUs (Intel Xeon).", "Our DFT code, r²SCAN DFPT Γ-point phonons, permittivity and Born charges with their ground state (24 atoms, 36 k-points, further k-points of its own for the field's response): 1.9 min on 4 vCPUs (Intel Xeon 6975P-C).", "pydefect, finite-size charge corrections, 10 runs: 2 to 3 s each on 4 vCPUs (AMD EPYC), summing to 25 s.", "Its runs, timed or not, include those on the perfect crystal, and any on an element, but not those behind its hull of competing phases."]}}